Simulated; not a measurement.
{"formula": "InSb2Se", "space_group": "C2/m", "property": "Seebeck coefficient against doping and temperature", "of": {"carriers": "holes"}, "method": {"name": "Boltzmann equation at a constant relaxation time, on HSE06's bands with spin–orbit coupling, as our own script fitted them to its levels and r²SCAN's", "program": "The DFT code and BoltzTraP2 26.3.1", "known_error": "In our tests on five undoped semimetals at 300 K, it had the wrong sign in two, and missed the measured coefficients by 8 to 79 μV/K, while it gave another, Fe₂VAl, a false gap of about 1 eV. In later tests with the DFT code on ScAs and WSi₂, whose bands overlap by over 1 eV, it had the right signs, and missed their small coefficients by up to 7 μV/K. In our tests on 16 doped crystals with gaps under 1 eV in r²SCAN, it missed 66 measured coefficients by 20 μV/K in the median, and nine in ten by under 70."}, "notes": ["BoltzTraP2 interpolated the bands from 604 k-points that symmetry leaves distinct, and misses further points near the edges by about 1 meV.", "Each mass is that of one parabolic band with as many holes and the same conductivity or Seebeck coefficient. Those are of the holes alone, and count the undoped crystal's own among them.", "The values without an axis are for grains of all orientations side by side. In so low a symmetry the axes are the conductivity's principal ones, which are found anew at each doping and temperature.", "While one sign of carrier conducts, the coefficient depends on how the relaxation time changes with energy, and not on its length. The second set of values has scattering in proportion to the density of states, which in doped crystals missed measurements by more, nearly always falling short, and sometimes had the wrong sign.", "The highest power factor is sought among the dopings of 10¹⁷ to 10²¹ per cm³ that give the coefficient the carriers' own sign, and leave the Fermi level within 0.5 eV of the gap.", "Doping only moves the Fermi level in the static crystal's bands, which is crude at 10²¹ per cm³. Phonon drag and polarons are left out, and whether the crystal can be so doped or so heated isn't calculated."], "caution": "Some of these results are doubtful; see the notes after them.", "values": {"net_doping_per_cm3": [1e+18, 1e+19, 1e+20, 1e+21], "seebeck_coefficient_microvolt_per_K": {"300 K": [321, 247, 82, 17], "600 K": [48, 190, 146, 33], "900 K": [35, 81, 171, 47]}, "seebeck_coefficient_with_scattering_by_density_of_states_microvolt_per_K": {"300 K": [153, 213, 52, -7], "600 K": [-33, 92, 102, -5], "900 K": [22, 50, 123, 4]}, "seebeck_coefficient_by_axis_microvolt_per_K": {"best conducting": {"300 K": [342, 247, 80, 14], "600 K": [82, 208, 143, 27], "900 K": [58, 101, 169, 37]}, "second": {"300 K": [282, 243, 76, 25], "600 K": [-82, 146, 182, 49], "900 K": [-38, 16, 201, 73]}, "third": {"300 K": [196, 261, 104, 22], "600 K": [6, 114, 133, 40], "900 K": [-5, 36, 150, 58]}}, "conductivity_over_relaxation_time_1e18_per_ohm_m_s": {"300 K": [0.11, 0.86, 7.9, 55], "600 K": [0.9, 1.2, 7.4, 54], "900 K": [2.8, 2.9, 7.3, 52]}, "conductivity_over_relaxation_time_by_axis_1e18_per_ohm_m_s": {"best conducting": {"300 K": [0.26, 2.1, 19, 120], "600 K": [1.9, 2.7, 17, 110], "900 K": [6.0, 6.4, 17, 110]}, "second": {"300 K": [0.041, 0.3, 2.6, 36], "600 K": [0.4, 0.43, 2.5, 35], "900 K": [1.3, 1.3, 2.9, 34]}, "third": {"300 K": [0.031, 0.2, 2.3, 14], "600 K": [0.35, 0.42, 2.4, 13], "900 K": [1.0, 1.0, 2.3, 13]}}, "undoped_seebeck_coefficient_microvolt_per_K": {"300 K": 17, "600 K": 25, "900 K": 30}, "undoped_seebeck_coefficient_with_scattering_by_density_of_states_microvolt_per_K": {"300 K": -171, "600 K": -47, "900 K": 19}, "undoped_seebeck_coefficient_by_axis_microvolt_per_K": {"best conducting": {"300 K": 62, "600 K": 59, "900 K": 53}, "second": {"300 K": -189, "600 K": -104, "900 K": -43}, "third": {"300 K": -4, "600 K": -13, "900 K": -9}}, "undoped_conductivity_over_relaxation_time_1e18_per_ohm_m_s": {"300 K": 0.072, "600 K": 0.89, "900 K": 2.8}, "undoped_conductivity_over_relaxation_time_by_axis_1e18_per_ohm_m_s": {"best conducting": {"300 K": 0.15, "600 K": 1.9, "900 K": 6.0}, "second": {"300 K": 0.031, "600 K": 0.41, "900 K": 1.3}, "third": {"300 K": 0.029, "600 K": 0.35, "900 K": 1.0}}, "undoped_carriers_of_each_sign_per_cm3": {"300 K": 3.9e+17, "600 K": 5.8e+18, "900 K": 2.2e+19}, "fermi_level_below_the_valence_band_top_eV": {"300 K": [-0.07, -0.01, 0.1, 0.49], "600 K": [-0.1, -0.06, 0.08, 0.48], "900 K": [-0.1, -0.08, 0.05, 0.47]}, "conductivity_mass_in_electron_masses": {"300 K": [0.33, 0.33, 0.36, 0.51], "600 K": [0.36, 0.36, 0.38, 0.52], "900 K": [0.39, 0.39, 0.41, 0.55]}, "seebeck_mass_in_electron_masses": {"300 K": [0.68, 0.67, 0.62, 0.58], "600 K": [0.65, 0.65, 0.64, 0.54], "900 K": [0.64, 0.64, 0.64, 0.53]}, "highest_power_factor_over_relaxation_time_1e10_W_per_m_K2_s": {"300 K": 6.5, "600 K": 16, "900 K": 26}, "doping_at_that_power_factor_per_cm3": {"300 K": 3e+19, "600 K": 1e+20, "900 K": 2e+20}, "seebeck_coefficient_at_that_power_factor_microvolt_per_K": {"300 K": 154, "600 K": 136, "900 K": 132}, "gap_of_these_bands_eV": 0.17}, "structure": {"cell": {"a": 14.189, "b": 4.156, "c": 9.958, "beta": 121.7}, "sites": [["In", "4i", 0.1272, 0, 0.3783], ["Sb", "4i", 0.1038, 0, 0.8518], ["Sb", "4i", 0.3851, 0, 0.9432], ["Se", "4i", 0.3334, 0, 0.4295]], "relaxed_in": "r²SCAN+rVV10", "starting_structure": "a calculated one from the Alexandria database"}, "ground_state": {"method": "r²SCAN+rVV10", "program": "dft", "energy_above_hull_meV_per_atom": 63, "magnetic_order": "none"}, "notes_on_the_results": {"notes": ["The bands are r²SCAN's, corrected by a fit to HSE06's own levels at 40 k-points. Near the edges the fit misses a point that is left out of it by about 4 meV, on average.", "The bands have a gap of 0.17 eV, against next to no gap or overlap in r²SCAN with spin–orbit coupling. HSE06 was made self-consistent on a thin k-mesh, which can widen a narrow gap by about 0.05 eV.", "Within 0.3 eV of their top, the valence bands have maxima at the zone-boundary point k = (0, 0, 0.5) (one valley). Here k is in the reciprocal axes of the conventional cell. Valleys with a barrier of under 15 meV between them count as one.", "If the real crystal has a gap, even HSE06 may leave it too narrow or closed, since the structure was relaxed without one, which can move the bonds that set it.", "The undoped crystal's own electrons and holes change the coefficient by 10 μV/K or more up to 10¹⁸ per cm³ at 300 K, up to 10¹⁹ at 600 K and up to 10²⁰ at 900 K, and the second set's often at heavier doping and lower temperature too. Those values hang on the gap, and on giving electrons and holes the same relaxation time.", "The undoped values hang on the gap, and the coefficient above all on the assumption that electrons and holes have the same relaxation time. At 300 and 600 K the two sets disagree even in its sign, so the bands alone don't settle it.", "The remaining notes are on the crystal's structure and ground state.", "The crystal's relaxation moved far from the starting structure.", "The crystal's relaxation began in space group P-1 with 8 atoms in the primitive cell, and ended within 0.03 Å of the higher symmetry of space group C2/m.", "The ground state's bands, in r²SCAN+rVV10, touch or overlap only slightly, and that functional can close a real gap."]}, "run_times": {"this_property": ["r²SCAN single point (8 atoms, 48 k-points): 10 s on 4 vCPUs (AMD EPYC).", "r²SCAN single point (8 atoms, 420 k-points): 15 s on 16 vCPUs (AMD EPYC).", "r²SCAN single point with band energies (8 atoms, 108 k-points, bands at 288 k-points): 17 s on 16 vCPUs (AMD EPYC).", "r²SCAN single point with band energies, 2 runs (8 atoms, 108 k-points): 16 s (bands at 15 k-points) and 20 s (bands at 29 k-points) on 4 vCPUs (AMD EPYC).", "r²SCAN+SOC single point with band energies, 10 runs (8 atoms, 84 k-points): from 14 s (bands at 4 k-points) to 37 s (bands at 100 k-points) on 16 vCPUs (AMD EPYC), summing to 4.6 min.", "Gaussian-process model of a hybrid's correction to the bands, 3 runs: 1 to 2 s each on 4 vCPUs (AMD EPYC), summing to 5 s.", "HSE06+SOC single point with band energies, 2 runs (8 atoms, 16 k-points, light settings): 92 s (bands at 12 k-points) and 1.7 min (bands at 18 k-points) on 16 vCPUs (AMD EPYC).", "BoltzTraP2, band interpolation and Boltzmann transport (8 atoms, 5 bands, 604 irreducible k-points): 8 s on 4 vCPUs (AMD EPYC).", "BoltzTraP2, band interpolation and search for valleys (8 atoms, 5 bands, 604 irreducible k-points): 7 s on 4 vCPUs (AMD EPYC).", "Together these used 2.3 vCPU-hours."]}}